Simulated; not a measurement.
{"formula": "LaIrPt", "space_group": "P-6m2", "property": "electric field gradients and quadrupole couplings", "method": {"name": "r²SCAN", "program": "dft", "known_error": "These runs use's own PAW data, which differ from the ground state's."}, "notes": ["The gradients are for atoms at rest. Vzz is the tensor's principal value of largest size. A coupling is the size of eQVzz/h, for the isotope's tabulated quadrupole moment Q (Stone, IAEA, INDC(NDS)-0833, 2021).", "Spin–orbit coupling is left out, which can move the gradients at and beside Ir and Pt. In our tests it moved some heavy elements' by next to nothing, and Bi's in Bi₂Se₃ by over half.", "We haven't compared a gradient at Pt with measurement, so the known error doesn't cover it."], "caution": "Some of these results are doubtful; see the notes after them.", "structure": {"cell": {"a": 4.368, "c": 4.094}, "sites": [["La", "1a", 0, 0, 0], ["Ir", "1d", "1/3", "2/3", 0.5], ["Pt", "1f", "2/3", "1/3", 0.5]], "relaxed_in": "r²SCAN", "starting_structure": "a calculated one from the Alexandria database"}, "values": {"sites": {"La": {"Vzz_1e21_V_per_m2": -8.68, "asymmetry": 0.0, "isotope": "139La", "quadrupole_coupling_size_MHz": 43.2, "highest_NQR_line_MHz": 9.26}, "Ir": {"Vzz_1e21_V_per_m2": 8.85, "asymmetry": 0.0, "Vzz_axis": "along c", "isotope": "191Ir", "quadrupole_coupling_size_MHz": 175, "highest_NQR_line_MHz": 87.3}, "Pt": {"Vzz_1e21_V_per_m2": 11.0, "asymmetry": 0.0}}}, "ground_state": {"method": "r²SCAN", "program": "dft", "energy_above_hull_meV_per_atom": 79, "magnetic_order": "none"}, "notes_on_the_results": {"notes": ["By Löwdin's projections in the DFT code, Ir's d orbitals hold 8.11 electrons, and dxy + dx²−y² − (dxz + dyz)/2 − dz² is −0.39, with z along the axis of Vzz. These counts move charge from anions to cations, so they compare only between sites with like neighbours, and to about 0.03 electron. A positive imbalance makes Vzz more positive, but uneven p orbitals, which aren't counted, often outweigh it.", "The gradient at Pt is what is left of large parts that cancel.", "The gradient at Ir is less sure than the known error says.", "At La and Pt, a coarser mesh of k-points may change the gradient by up to a quarter, or by 0.04 × 10²¹ V/m² where it is small.", "The remaining notes are on the crystal's structure and ground state.", "Another structure of this formula, one from Alexandria in space group Imma, lies 62 meV per atom below the crystal."]}, "run_times": {"this_property": ["r²SCAN single point with electric field gradients (3 atoms, 18,252 k-points): 2.6 min on 4 vCPUs (Intel Xeon).", "r²SCAN single point with electric field gradients on a coarser k-mesh as a check (3 atoms, 7,220 k-points): 66 s on 4 vCPUs (Intel Xeon).", "r²SCAN single point (3 atoms, 3,600 k-points): 13 s on 4 vCPUs (AMD EPYC).", "Together these used 16 vCPU-minutes."]}}